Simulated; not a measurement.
{"formula": "Sr3NiFe2O9", "space_group": "P-3m1", "property": "relaxed structure and formation energy", "method": {"name": "r²SCAN+U (U = 2.4 eV on Ni and 2.5 eV on Fe)", "program": "dft", "known_error": "On oxides and halides with a U in our tests, it missed measured formation enthalpies by 0.03 eV per atom and volumes by 1% on average. Its competing phases and elements may have used any of our builds. Put on one zero, their energies agreed within 0.13 meV per atom in nine of ten, but about one magnetic run in fifty ended in another state."}, "notes": ["A learned potential took the relaxation's first steps, and DFT finished it. No distortion of lower symmetry was looked for, except any that an order of spins or orbitals brings, so the crystal may be unstable against one.", "The hull is built from a list of measured and predicted phases of these elements, in the same method. Most of those were relaxed by a learned potential and then loosely by DFT, which in a few left the potential's cell as it was.", "The energies of the metals with a U, and of O₂, F₂ and Cl₂, each have a shift that is fitted to measured formation enthalpies.", "The states at the Fermi level are averaged over about 0.1 eV.", "A label such as Sr1 counts that element's sites, in the structure's order.", "The formation energy is relative to fcc Sr (ferromagnetic in r²SCAN, unlike the real metal; the moments lower that metal by about 8 meV per Sr atom), Ni's fitted energy, Fe's fitted energy and O₂'s fitted energy.", "Our list of phases has no other structure of this formula, so none was compared.", "r²SCAN+U can choose the wrong magnetic order, or give one to a crystal that really has none."], "caution": "Some of these results are doubtful; see the notes after them.", "values": {"formation_energy_eV_per_atom": -2.08, "energy_above_hull_meV_per_atom": 34, "band_gap_eV": 0.0, "states_at_fermi_level_per_eV_per_atom": 0.22, "unenhanced_sommerfeld_coefficient_mJ_per_K2_per_mol_of_atoms": 0.53, "density_g_per_cm3": 5.69, "volume_Å3_per_atom": 11.24, "magnetic_order": "ferromagnetic", "kind_of_order_is_decided_in_this_method": true, "net_moment_μB_per_formula_unit": 8.34, "dimensions_of_bonding": 3, "is_polar": false, "nearest_neighbours_Å": {"Fe–O": 1.86, "Ni–O": 1.95, "Sr–O": 2.7}, "neighbours": {"Sr1": "12 O (6 at 2.70 and 6 at 2.71 Å) [SrO₁₂ cuboctahedron]", "Sr2": "12 O (9 at 2.71 and 3 at 2.72 Å) [SrO₁₂ cuboctahedron]", "Ni": "6 O at 1.95 Å [NiO₆ octahedron]", "Fe": "6 O (3 at 1.86 and 3 at 1.93 Å) [FeO₆ octahedron]", "O1": "2 Fe at 1.93 Å (180° apart) and 4 Sr (2 at 2.71 and 2 at 2.72 Å)", "O2": "1 Fe at 1.86 Å, 1 Ni at 1.95 Å (Fe–O–Ni 179°) and 4 Sr (1 at 2.70 and 3 at 2.71 Å)"}, "shortest_distances_of_other_pairs_Å": {"Sr–Fe": 3.29, "Sr–Ni": 3.31, "Ni–Fe": 3.82, "Sr–Sr": 3.82, "Fe–Fe": 3.86}, "lowest_mixture_of_other_formulas": [{"formula": "SrFeO3", "space_group": "Pm-3m", "share_of_atoms": 0.667, "formation_energy_eV_per_atom": -2.236, "structure_is_from": "the Materials Project"}, {"formula": "SrNiO3", "space_group": "Pnma", "share_of_atoms": 0.333, "formation_energy_eV_per_atom": -1.87, "structure_is_from": "our own calculations"}], "energy_above_that_mixture_meV_per_atom": 34}, "structure": {"cell": {"a": 5.413, "c": 6.642}, "sites": [["Sr", "1a", 0, 0, 0], ["Sr", "2d", "1/3", "2/3", 0.3346], ["Ni", "1b", 0, 0, 0.5], ["Fe", "2d", "1/3", "2/3", 0.8299], ["O", "3e", 0.5, 0, 0], ["O", "6i", 0.1694, 0.8306, 0.6711]], "relaxed_in": "r²SCAN+U (U = 2.4 eV on Ni and 2.5 eV on Fe)", "before_relaxation": {"source": "a calculated one from the Alexandria database", "space_group": "P-3m1", "cell": {"a": 5.514, "c": 6.764}, "sites": [["Sr", "1a", 0, 0, 0], ["Sr", "2d", "1/3", "2/3", 0.3364], ["Ni", "1b", 0, 0, 0.5], ["Fe", "2d", "1/3", "2/3", 0.8311], ["O", "3e", 0.5, 0, 0], ["O", "6i", 0.1681, 0.8319, 0.6693]]}}, "notes_on_the_results": {"notes": ["Through its 12 O, Sr1 shares faces with 6 Sr, 2 Ni and 6 Fe, and corners with 12 Sr. Through its 12 O, Sr2 shares faces with 6 Sr, 3 Ni and 5 Fe, and corners with 12 Sr. Through its 6 O, Ni shares faces with 8 Sr, and corners with 6 Fe. Through its 6 O, Fe shares faces with 8 Sr, and corners with 3 Ni and 3 Fe (Fe–O–Fe 180°).", "Occupations of the d shells' natural orbitals, out of 1 for each spin, with U = 2.5 eV on Fe and 2.4 eV on Ni: Ni, majority 1.00 × 3, 0.87 × 2 and minority 0.99 × 3, 0.21 × 2; Fe, majority 1.00 × 3, 0.81 × 2 and minority 0.32 × 2, 0.20 × 3.", "The electrons with a U may settle in several states, and this is the lowest that a search found in this cell.", "The crystal comes out as a metal with its U, which suits insulators: a U favours moments, and an order of charges or orbitals that would open a gap can be missed."]}, "run_times": {"relaxation_and_ground_state": ["The learned potential PET-OMat, first guess at the structure, which DFT may not use (15 atoms): 7 s on 4 vCPUs (Intel Xeon).", "r²SCAN+U single point, 15 runs (15 atoms, spin-polarised): from 8 s (36 k-points, light settings) to 52 s (72 k-points) on 4 vCPUs (AMD EPYC), summing to 5.9 min.", "r²SCAN+U single point, 11 runs (spin-polarised): from 11 s (15 atoms, 384 k-points, light settings) to 58 s (60 atoms, 96 k-points, light settings) on 16 vCPUs (AMD EPYC), summing to 3.6 min.", "r²SCAN+U search for the lowest filling of the orbitals, 2 runs (15 atoms, 18 k-points, spin-polarised, light settings): 10 to 91 s each on 4 vCPUs (AMD EPYC).", "r²SCAN+U relaxation, 3 runs (spin-polarised): from 30 s (15 atoms, 288 k-points, 6 steps) to 44 s (15 atoms, 288 k-points, 9 steps) on 16 vCPUs (AMD EPYC), summing to 1.7 min.", "r²SCAN+U single point, 2 runs (15 atoms, 144 k-points, light settings): 17 s and 3.1 min (spin-polarised) on 4 vCPUs (AMD EPYC).", "r²SCAN+U single point with band energies, 2 runs (15 atoms, 486 k-points, spin-polarised): 17 s (bands at 6 k-points) and 30 s (bands at 131 k-points) on 16 vCPUs (AMD EPYC).", "Together these used 2.4 vCPU-hours."]}}